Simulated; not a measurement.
{"formula": "Mn2Pt5In", "space_group": "Pbam", "property": "electric field gradients and quadrupole couplings", "method": {"name": "r²SCAN", "program": "dft", "known_error": "These runs use the DFT code's usual PAW data, as the ground state did."}, "notes": ["The gradients are for atoms at rest. Vzz is the tensor's principal value of largest size. A coupling is the size of eQVzz/h, for the isotope's tabulated quadrupole moment Q (Stone, IAEA, INDC(NDS)-0833, 2021). A site's number counts its element's sites in the structure's order.", "Spin–orbit coupling is left out, which can move the gradients at and beside Pt and In. In our tests it moved some heavy elements' by next to nothing, and Bi's in Bi₂Se₃ by over half.", "The gradients are those of the magnetic state, whose order, uneven filling of the orbitals or slight distortion can give a site a gradient or an asymmetry that the structure's symmetry forbids. Where it makes a site's atoms differ, the largest is given. An NQR line leaves out the hyperfine field of that order, which would split it.", "The remaining notes are on the crystal's structure and ground state.", "r²SCAN can give a metal moments that are too large, or that the real one lacks, and can choose the wrong order."], "caution": "Some of these results are doubtful; see the notes after them.", "values": {"sites": {"Mn": {"Vzz_1e21_V_per_m2": -1.4, "asymmetry": 0.68, "isotope": "55Mn", "quadrupole_coupling_size_MHz": 11.2, "highest_NQR_line_MHz": 3.11}, "Pt1": {"Vzz_1e21_V_per_m2": 13.7, "asymmetry": 0.06, "Vzz_axis": "at 50° to its shortest bond (to Mn)"}, "Pt2": {"Vzz_1e21_V_per_m2": 10.0, "asymmetry": 0.22, "Vzz_axis": "at 43° to its shortest bond (to Mn)"}, "Pt3": {"Vzz_1e21_V_per_m2": -6.76, "asymmetry": 0.19, "Vzz_axis": "at 65° to its shortest bond (to In)"}, "In": {"Vzz_1e21_V_per_m2": -5.42, "asymmetry": 0.94, "isotope": "115In", "quadrupole_coupling_size_MHz": 101, "highest_NQR_line_MHz": 15.6}}}, "structure": {"cell": {"a": 5.585, "b": 11.083, "c": 4.034}, "sites": [["Mn", "4g", 0.2137, 0.1359, 0], ["Pt", "2b", 0, 0, 0.5], ["Pt", "4g", 0.2322, 0.38, 0], ["Pt", "4h", 0.0299, 0.7481, 0.5], ["In", "2d", 0, 0.5, 0.5]], "relaxed_in": "r²SCAN", "starting_structure": "a calculated one from the Alexandria database"}, "ground_state": {"method": "r²SCAN", "program": "dft", "energy_above_hull_meV_per_atom": 15, "magnetic_order": "ferromagnetic", "kind_of_order_is_decided_in_this_method": false}, "notes_on_the_results": {"notes": ["At Pt3, a coarser mesh of k-points changes the gradient by 6%.", "By Löwdin's projections in the DFT code, Pt1's d orbitals hold 9.12 electrons, and dxy + dx²−y² − (dxz + dyz)/2 − dz² is −0.05, with z along the axis of Vzz; Pt2's d orbitals hold 9.12 electrons, and dxy + dx²−y² − (dxz + dyz)/2 − dz² is −0.03, with z along the axis of Vzz; Pt3's d orbitals hold 9.10 electrons, and dxy + dx²−y² − (dxz + dyz)/2 − dz² is +0.05, with z along the axis of Vzz. These counts move charge from anions to cations, so they compare only between sites with like neighbours, and to about 0.03 electron. A positive imbalance makes Vzz more positive, but uneven p orbitals, which aren't counted, often outweigh it.", "The gradient at Pt1, Pt2 and Pt3 is what is left of large parts that cancel.", "At Mn and In, a coarser mesh of k-points may change the gradient by up to a quarter, or by 0.04 × 10²¹ V/m² where it is small.", "We haven't compared a gradient at Pt1, Pt2 and Pt3 with measurement, so the known error doesn't cover it.", "Where the asymmetry is near 1, Vzz's sign and axis say little.", "The remaining notes are on the crystal's structure and ground state.", "The magnetic order is undecided, since the lowest states are too close to rank with confidence."]}, "run_times": {"this_property": ["r²SCAN single point with electric field gradients (16 atoms, 704 k-points, spin-polarised): 3.7 min on 16 vCPUs (Intel Xeon).", "r²SCAN single point with electric field gradients on a coarser k-mesh as a check (16 atoms, 378 k-points, spin-polarised): 45 s on 16 vCPUs (Intel Xeon).", "r²SCAN single point (16 atoms, 360 k-points, spin-polarised): 55 s on 16 vCPUs (AMD EPYC).", "Together these used 86 vCPU-minutes."]}}